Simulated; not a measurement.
{"series": "Wet etching by peracetic acid, as an oxidant, with 3 further water molecules: Si(GeH₃)–GeH₃, with H or F on the centre", "what_changes": "the number of F groups on the centre", "about": "These values are gathered from the members' own records, and the series may have further members that aren't given here. A pair of members is compared in the methods that have both. The methods disagree on it if two put it in opposite orders, each by more than any stated margin, and it's otherwise too close to tell if one is within that margin. Signs are counted likewise. A percentage is null where the mean size is within the margin. Agreement between methods doesn't show that they're right.", "quantities": [{"quantity": "the free-energy barrier at 25 °C, in kJ/mol, as the largest rise from the separate reactants, their complex or an intermediate", "methods_and_checks": ["Each cluster is a free molecule, whose name gives the bond that breaks after a dash, or as atoms 1 and 2 of its SMILES, and one step's rate isn't a film's etch rate. The functionals' values are def2-TZVPD single points by PySCF 2.15.1, in SMD water unless another continuum is named, on B3LYP-D4's structures, which a learned potential proposed, and with B3LYP-D4's vibrations. Any CCSD(T) is Psi4 1.11's DLPNO, with MP2's correction to the basis limit and ωB97M-V's solvation. The separate reactants are the cluster alone, and the etchant with its waters, each at 1 mol/L but for water, which is pure. Every method's barrier is along the path whose top is the lowest found by ωB97M-V, though it may start from a minimum beside that path, and every method's highest free energy is on that same path, which needn't be the lowest by the other methods. These calculations missed their check against measurements. ωB97M-V's barriers are 13 kJ/mol (17%) off on average for molecules in water, and order 49 of 53 clearly different pairs rightly, but its differences are about as far off as the measured ones are large. Against films' etch rates it's 27 kJ/mol (30%) off for Si, Ge and their compounds, and 44 (54%) too low for metals' oxides. It orders only 24 of 35 clear pairs of films rightly, and wrongly makes nitride faster than silica in dilute HF, and Ge slower than Si in H₂O₂.", "In our oxidations by peroxides, ωB97M-V is on average 14 kJ/mol (about 12% of the barrier) above CCSD(T) at 100 highest saddles whose O–O is over 1.7 Å, by up to 49, but on average level with it at 292 shorter ones. So a barrier with a long O–O is probably too high, and its choice between two mechanisms with unlike O–O lengths is unreliable.", "The products' complex is the lowest oxidised form that was found, which may lie further steps beyond the last saddle."], "members": [{"member": "SiH₂(GeH₃)–GeH₃", "note": "Oxidation in one step.", "ωB97M-V": 118.4, "PBE0-D3(BJ)": 104.9, "r²SCAN-D4": 76.8, "LC-ωPBE-D3(BJ)": 136.7, "ωB97M-V in C-PCM": 136.0}, {"member": "SiH(GeH₃)F–GeH₃", "note": "Oxidation in several steps.", "ωB97M-V": 77.0, "PBE0-D3(BJ)": 63.4, "r²SCAN-D4": 30.8, "LC-ωPBE-D3(BJ)": 94.0, "ωB97M-V in C-PCM": 89.4}], "agreement": {"margin": 4.0, "all methods": {"on_each_member's_sign": {"agree": 2, "disagree": 0}, "on_each_pair's_order": {"agree": 1, "disagree": 0}}, "PBE0-D3(BJ) against ωB97M-V": {"on_each_member's_sign": {"agree": 2, "disagree": 0}, "on_each_pair's_order": {"agree": 1, "disagree": 0}, "mean_difference": -13.6, "mean_absolute_difference_as_percent_of_the_mean_size": 13.9, "mean_absolute_difference_in_changes_between_members_as_percent_of_their_mean_size": 0.2}, "r²SCAN-D4 against ωB97M-V": {"on_each_member's_sign": {"agree": 2, "disagree": 0}, "on_each_pair's_order": {"agree": 1, "disagree": 0}, "mean_difference": -43.9, "mean_absolute_difference_as_percent_of_the_mean_size": 44.9, "mean_absolute_difference_in_changes_between_members_as_percent_of_their_mean_size": 11.1}, "LC-ωPBE-D3(BJ) against ωB97M-V": {"on_each_member's_sign": {"agree": 2, "disagree": 0}, "on_each_pair's_order": {"agree": 1, "disagree": 0}, "mean_difference": 17.6, "mean_absolute_difference_as_percent_of_the_mean_size": 18.1, "mean_absolute_difference_in_changes_between_members_as_percent_of_their_mean_size": 3.1}, "ωB97M-V in C-PCM against ωB97M-V": {"on_each_member's_sign": {"agree": 2, "disagree": 0}, "on_each_pair's_order": {"agree": 1, "disagree": 0}, "mean_difference": 15.0, "mean_absolute_difference_as_percent_of_the_mean_size": 15.4, "mean_absolute_difference_in_changes_between_members_as_percent_of_their_mean_size": 12.6}}}, {"quantity": "the path's highest free energy above the separate reactants at 25 °C, in kJ/mol", "methods_and_checks": ["Each cluster is a free molecule, whose name gives the bond that breaks after a dash, or as atoms 1 and 2 of its SMILES, and one step's rate isn't a film's etch rate. The functionals' values are def2-TZVPD single points by PySCF 2.15.1, in SMD water unless another continuum is named, on B3LYP-D4's structures, which a learned potential proposed, and with B3LYP-D4's vibrations. Any CCSD(T) is Psi4 1.11's DLPNO, with MP2's correction to the basis limit and ωB97M-V's solvation. The separate reactants are the cluster alone, and the etchant with its waters, each at 1 mol/L but for water, which is pure. Every method's barrier is along the path whose top is the lowest found by ωB97M-V, though it may start from a minimum beside that path, and every method's highest free energy is on that same path, which needn't be the lowest by the other methods. These calculations missed their check against measurements. ωB97M-V's barriers are 13 kJ/mol (17%) off on average for molecules in water, and order 49 of 53 clearly different pairs rightly, but its differences are about as far off as the measured ones are large. Against films' etch rates it's 27 kJ/mol (30%) off for Si, Ge and their compounds, and 44 (54%) too low for metals' oxides. It orders only 24 of 35 clear pairs of films rightly, and wrongly makes nitride faster than silica in dilute HF, and Ge slower than Si in H₂O₂.", "In our oxidations by peroxides, ωB97M-V is on average 14 kJ/mol (about 12% of the barrier) above CCSD(T) at 100 highest saddles whose O–O is over 1.7 Å, by up to 49, but on average level with it at 292 shorter ones. So a barrier with a long O–O is probably too high, and its choice between two mechanisms with unlike O–O lengths is unreliable.", "The products' complex is the lowest oxidised form that was found, which may lie further steps beyond the last saddle."], "members": [{"member": "SiH₂(GeH₃)–GeH₃", "ωB97M-V": 118.4, "PBE0-D3(BJ)": 104.9, "r²SCAN-D4": 76.8, "LC-ωPBE-D3(BJ)": 136.7, "ωB97M-V in C-PCM": 136.0}, {"member": "SiH(GeH₃)F–GeH₃", "ωB97M-V": 77.0, "PBE0-D3(BJ)": 63.4, "r²SCAN-D4": 30.8, "LC-ωPBE-D3(BJ)": 94.0, "ωB97M-V in C-PCM": 89.4}], "agreement": {"margin": 4.0, "all methods": {"on_each_member's_sign": {"agree": 2, "disagree": 0}, "on_each_pair's_order": {"agree": 1, "disagree": 0}}, "PBE0-D3(BJ) against ωB97M-V": {"on_each_member's_sign": {"agree": 2, "disagree": 0}, "on_each_pair's_order": {"agree": 1, "disagree": 0}, "mean_difference": -13.6, "mean_absolute_difference_as_percent_of_the_mean_size": 13.9, "mean_absolute_difference_in_changes_between_members_as_percent_of_their_mean_size": 0.2}, "r²SCAN-D4 against ωB97M-V": {"on_each_member's_sign": {"agree": 2, "disagree": 0}, "on_each_pair's_order": {"agree": 1, "disagree": 0}, "mean_difference": -43.9, "mean_absolute_difference_as_percent_of_the_mean_size": 44.9, "mean_absolute_difference_in_changes_between_members_as_percent_of_their_mean_size": 11.1}, "LC-ωPBE-D3(BJ) against ωB97M-V": {"on_each_member's_sign": {"agree": 2, "disagree": 0}, "on_each_pair's_order": {"agree": 1, "disagree": 0}, "mean_difference": 17.6, "mean_absolute_difference_as_percent_of_the_mean_size": 18.1, "mean_absolute_difference_in_changes_between_members_as_percent_of_their_mean_size": 3.1}, "ωB97M-V in C-PCM against ωB97M-V": {"on_each_member's_sign": {"agree": 2, "disagree": 0}, "on_each_pair's_order": {"agree": 1, "disagree": 0}, "mean_difference": 15.0, "mean_absolute_difference_as_percent_of_the_mean_size": 15.4, "mean_absolute_difference_in_changes_between_members_as_percent_of_their_mean_size": 12.6}}}, {"quantity": "the free energy of the whole reaction with the neutral reagent, between separate molecules with no explicit water at 25 °C, in kJ/mol", "methods_and_checks": ["Each cluster is a free molecule, whose name gives the bond that breaks after a dash, or as atoms 1 and 2 of its SMILES, and one step's rate isn't a film's etch rate. The functionals' values are def2-TZVPD single points by PySCF 2.15.1, in SMD water unless another continuum is named, on B3LYP-D4's structures, which a learned potential proposed, and with B3LYP-D4's vibrations. Any CCSD(T) is Psi4 1.11's DLPNO, with MP2's correction to the basis limit and ωB97M-V's solvation. The separate reactants are the cluster alone, and the etchant with its waters, each at 1 mol/L but for water, which is pure.", "Against eight measured equilibria, ωB97M-V's net reactions are 28 kJ/mol (109%) too favourable for the four in which HF replaces a borate's OH, and 6 (47%) off on average for the rest."], "members": [{"member": "SiH₂(GeH₃)–GeH₃", "ωB97M-V": -421.6, "PBE0-D3(BJ)": -397.6, "r²SCAN-D4": -401.4, "LC-ωPBE-D3(BJ)": -416.1, "CCSD(T)": -425.1, "ωB97M-V in C-PCM": -416.8}, {"member": "SiH(GeH₃)F–GeH₃", "ωB97M-V": -460.3, "PBE0-D3(BJ)": -436.1, "r²SCAN-D4": -440.4, "LC-ωPBE-D3(BJ)": -454.9, "CCSD(T)": -464.1, "ωB97M-V in C-PCM": -455.5}], "agreement": {"margin": 4.0, "all methods": {"on_each_member's_sign": {"agree": 2, "disagree": 0}, "on_each_pair's_order": {"agree": 1, "disagree": 0}}, "PBE0-D3(BJ) against ωB97M-V": {"on_each_member's_sign": {"agree": 2, "disagree": 0}, "on_each_pair's_order": {"agree": 1, "disagree": 0}, "mean_difference": 24.1, "mean_absolute_difference_as_percent_of_the_mean_size": 5.5, "mean_absolute_difference_in_changes_between_members_as_percent_of_their_mean_size": 0.5}, "r²SCAN-D4 against ωB97M-V": {"on_each_member's_sign": {"agree": 2, "disagree": 0}, "on_each_pair's_order": {"agree": 1, "disagree": 0}, "mean_difference": 20.1, "mean_absolute_difference_as_percent_of_the_mean_size": 4.5, "mean_absolute_difference_in_changes_between_members_as_percent_of_their_mean_size": 0.8}, "LC-ωPBE-D3(BJ) against ωB97M-V": {"on_each_member's_sign": {"agree": 2, "disagree": 0}, "on_each_pair's_order": {"agree": 1, "disagree": 0}, "mean_difference": 5.45, "mean_absolute_difference_as_percent_of_the_mean_size": 1.2, "mean_absolute_difference_in_changes_between_members_as_percent_of_their_mean_size": 0.3}, "CCSD(T) against ωB97M-V": {"on_each_member's_sign": {"agree": 2, "disagree": 0}, "on_each_pair's_order": {"agree": 1, "disagree": 0}, "mean_difference": -3.65, "mean_absolute_difference_as_percent_of_the_mean_size": 0.8, "mean_absolute_difference_in_changes_between_members_as_percent_of_their_mean_size": 0.8}, "ωB97M-V in C-PCM against ωB97M-V": {"on_each_member's_sign": {"agree": 2, "disagree": 0}, "on_each_pair's_order": {"agree": 1, "disagree": 0}, "mean_difference": 4.8, "mean_absolute_difference_as_percent_of_the_mean_size": 1.1, "mean_absolute_difference_in_changes_between_members_as_percent_of_their_mean_size": 0.0}}}]}